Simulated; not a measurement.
{"formula": "SrCu4Zn8", "space_group": "I4/mmm", "property": "electric field gradients and quadrupole couplings", "method": {"name": "r²SCAN", "program": "dft", "known_error": "In our tests on 74 crystals, 83 quadrupole couplings of various elements lay typically 10% from the measured ones, and within 25% four times in five, though small ones can be far off."}, "notes": ["The gradients are for atoms at rest. Vzz is the tensor's principal value of largest size. A coupling is the size of eQVzz/h, for the isotope's tabulated quadrupole moment Q (Stone, IAEA, INDC(NDS)-0833, 2021). A site's number counts its element's sites in the structure's order."], "caution": "Some of these results are doubtful; see the notes after them.", "structure": {"cell": {"a": 8.876, "c": 4.91}, "sites": [["Sr", "2a", 0, 0, 0], ["Cu", "8f", 0.25, 0.25, 0.25], ["Zn", "8i", 0.3528, 0, 0], ["Zn", "8j", 0.2681, 0.5, 0]], "relaxed_in": "r²SCAN", "starting_structure": "a calculated one from the Alexandria database"}, "values": {"sites": {"Sr": {"Vzz_1e21_V_per_m2": 4.55, "asymmetry": 0.0, "isotope": "87Sr", "quadrupole_coupling_size_MHz": 33.6, "highest_NQR_line_MHz": 5.6}, "Cu": {"Vzz_1e21_V_per_m2": -2.03, "asymmetry": 0.1, "Vzz_axis": "towards a neighbouring Cu", "isotope": "63Cu", "quadrupole_coupling_size_MHz": 10.8, "highest_NQR_line_MHz": 5.41}, "Zn1": {"Vzz_1e21_V_per_m2": 2.39, "asymmetry": 0.69, "isotope": "67Zn", "quadrupole_coupling_size_MHz": 7.06, "highest_NQR_line_MHz": 1.97}, "Zn2": {"Vzz_1e21_V_per_m2": -4.4, "asymmetry": 0.5, "isotope": "67Zn", "quadrupole_coupling_size_MHz": 13.0, "highest_NQR_line_MHz": 3.73}}}, "ground_state": {"method": "r²SCAN", "program": "dft", "energy_above_hull_meV_per_atom": 50, "magnetic_order": "none"}, "notes_on_the_results": {"notes": ["At Cu, a coarser mesh of k-points changes the gradient by 13%.", "Among the atoms of Cu, Vzz lies along 4 different directions.", "By Löwdin's projections, Cu's d orbitals hold 9.80 electrons, and dxy + dx²−y² − (dxz + dyz)/2 − dz² is +0.01, with z along the axis of Vzz. These counts move charge from anions to cations, so they compare only between sites with like neighbours, and to about 0.03 electron. A positive imbalance makes Vzz more positive, but uneven p orbitals, which aren't counted, often outweigh it.", "At Sr, Zn1 and Zn2, a coarser mesh of k-points may change the gradient by up to a quarter, or by 0.04 × 10²¹ V/m² where it is small."]}, "run_times": {"this_property": ["r²SCAN single point with electric field gradients (13 atoms, 1,029 k-points): 15 s on 16 vCPUs (AMD EPYC).", "r²SCAN single point with electric field gradients (13 atoms, 500 k-points): 29 s on 4 vCPUs (AMD EPYC).", "r²SCAN single point (13 atoms, 500 k-points): 48 s on 4 vCPUs (AMD EPYC).", "Together these used 9.1 vCPU-minutes."]}}